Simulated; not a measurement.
{"formula": "ZnSnSb1.792P0.208", "space_group": "I-42d", "property": "random alloy", "of": {"alloy": "ZnSn(Sb1-xPx)2", "x": 0.104}, "method": {"name": "r²SCAN+rVV10 on a special quasirandom cell of 96 atoms, at 0 K and without the entropy of mixing; the gap is HSE06's without spin–orbit coupling, self-consistent on one k-point, plus what a dense mesh adds in the end members, and with degenerate band edges averaged", "program": "The DFT code, and icet 4.0 for the arrangement", "known_error": "In our tests on 14 alloys of tetrahedral semiconductors, the gap (with spin–orbit coupling, where that was calculated) was on average 0.2 eV narrower than the measured one (mostly at low temperature); and outside the nitrides the bowing was on average 0.1 eV off, and usually too small."}, "notes": ["The distances are means over each shared site's 4 nearest atoms.", "Coordinates of k are in the reciprocal axes of the conventional cell."], "values": {"band_gap_eV": 0.57, "band_gap_with_spin_orbit_eV": 0.4, "gap_type": "direct", "valence_top_at": "Γ", "conduction_bottom_at": "Γ", "gaps_to_the_conduction_edge_at_other_points_eV": {"zone-boundary point k = (0.5, 0.5, 0)": 0.79, "zone-boundary point k = (0, 0, 1)": 1.01}, "bowing_at_this_x_eV": 1.35, "bowing_with_spin_orbit_eV": 1.19, "end_members_gaps_in_this_structure_eV": {"ZnSnSb2": 0.58, "ZnSnP2": 1.73}, "mixing_energy_meV_per_atom": 12.9, "interaction_parameter_eV_per_shared_site": 0.276, "formation_energy_eV_per_atom": -0.089, "density_g_per_cm3": 5.65, "volume_Å3_per_atom": 30.03, "volume_above_vegards_law_percent": -0.1, "mean_nearest_neighbour_distances_Å": {"Zn–Sb": 2.63, "Zn–P": 2.39, "Sn–Sb": 2.82, "Sn–P": 2.59}}, "structure": {"cell": {"a": 6.21, "c": 12.459}, "sites": [["Zn", "4a", 0, 0, 0], ["Sn", "4b", 0, 0, 0.5], [{"Sb": 0.896, "P": 0.104}, "8d", 0.2235, 0.25, 0.125]], "relaxed_in": "r²SCAN+rVV10", "starting_structure": "one between the relaxed ZnSnSb2 and ZnSnP2, both begun in the structure of ZnSnSb2, which is a calculated one from the Materials Project"}, "ground_state": {"method": "r²SCAN+rVV10", "program": "dft", "energy_above_hull_meV_per_atom": 13}, "notes_on_the_results": {"notes": ["The gap with spin–orbit coupling is HSE06's, less the 0.17 eV that the coupling takes from r²SCAN+rVV10's gap in this cell.", "The structure is the supercell's average, in ZnSnSb2's symmetry, and the atoms lie up to 0.34 Å from its sites. A learned potential took the relaxation's first steps, and DFT finished it.", "The formation energy is relative to hcp Zn, grey Sn, rhombohedral Sb and black P (measured enthalpies usually start from red P or else from white P, which lies higher)."]}, "run_times": {"this_property": ["r²SCAN+rVV10 single point, 6 runs (8 atoms): from 6 s (75 k-points, light settings) to 13 s (6×6×6 k-mesh) on 4 vCPUs (AMD EPYC), summing to 54 s.", "r²SCAN+rVV10 relaxation (8 atoms, 75 k-points, 5 steps): 12 s on 4 vCPUs (AMD EPYC).", "r²SCAN+rVV10 single point with band energies, 4 runs (8 atoms, 5×5×5 k-mesh): from 10 s (bands at 10 k-points) to 19 s (bands at 61 k-points) on 4 vCPUs (AMD EPYC), summing to 50 s.", "r²SCAN+rVV10+SOC single point with band energies (8 atoms, 75 k-points, bands at 8 k-points): 11 s on 16 vCPUs (AMD EPYC).", "r²SCAN+rVV10+SOC single point with density of states (8 atoms, 75 k-points, 600-point k-mesh for the density of states): 2.5 min on 4 vCPUs (Intel Xeon 6975P-C).", "The learned potential PET-MAD, first guess at the structure, which DFT may not use (8 atoms): 8 s on 4 vCPUs (AMD EPYC).", "r²SCAN+rVV10 single point, 4 runs (8 atoms): from 10 s (75 k-points, spin-polarised) to 18 s (96 k-points) on 4 vCPUs (AMD EPYC), summing to 51 s.", "r²SCAN+rVV10 relaxation (8 atoms, 75 k-points, 5 steps): 12 s on 4 vCPUs (AMD EPYC).", "r²SCAN+rVV10 relaxation (96 atoms, 2×2×2 k-mesh, 5 steps): 2.8 min on 16 vCPUs (AMD EPYC).", "r²SCAN+rVV10 single point with band energies, 4 runs (8 atoms): from 5 s (75 k-points, bands at 16 k-points) to 11 s (12 k-points, bands at 4 k-points) on 4 vCPUs (AMD EPYC), summing to 36 s.", "r²SCAN+rVV10 single point with band energies (96 atoms, 1 k-point, bands at 4 k-points): 49 s on 16 vCPUs (AMD EPYC).", "The learned potential PET-MAD, relaxations of the shaken end members, with the choice of their supercell (96 atoms): 1.7 min on 4 vCPUs (AMD EPYC).", "HSE06 single point with band energies, 4 runs (8 atoms, bands at 4 k-points): from 14 s to 25 s (both of those: 12 k-points) on 16 vCPUs (AMD EPYC), summing to 80 s.", "icet and the learned potential PET-MAD, search for a special quasirandom structure, and its relaxation to start DFT from (96 atoms): 53 s on 4 vCPUs (AMD EPYC).", "r²SCAN+rVV10+SOC single point with band energies, 2 runs (8 atoms, 12 k-points, bands at 4 k-points): 18 to 32 s each on 4 vCPUs (AMD EPYC).", "r²SCAN+rVV10+SOC single point with band energies (96 atoms, 1 k-point, bands at 1 k-point): 2.2 min on 16 vCPUs (AMD EPYC).", "HSE06 single point with unfolded bands (96 atoms, 1 k-point, bands at 3 k-points): 91 min on 32 vCPUs (AMD EPYC).", "Together these used 51 vCPU-hours.", "Of these, the runs added for a random alloy's supercell (methods run: r²SCAN+rVV10, a learned potential, HSE06, r²SCAN+rVV10+SOC) used 51 vCPU-hours.", "A calculation may also rest on runs that weren't added for it.", "Its runs, timed or not, include those on its pure end members."]}}